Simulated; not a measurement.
{"formula": "Y2RhCu2", "space_group": "C2/m", "property": "relaxed structure and formation energy", "method": {"name": "r²SCAN", "program": "dft", "known_error": "On alloys and other crystals with few anions or none in our tests, it missed measured formation enthalpies by 0.05 eV per atom and volumes by 1.5% on average. Its competing phases and elements may have used any of our builds. Put on one zero, their energies agreed within 0.13 meV per atom in nine of ten, but about one magnetic run in fifty ended in another state."}, "notes": ["A learned potential took the relaxation's first steps, and DFT finished it. No distortion of lower symmetry was looked for, except any that an order of spins or orbitals brings, so the crystal may be unstable against one.", "The hull is built from a list of measured and predicted phases of these elements, in the same method. Most of those were relaxed by a learned potential and then loosely by DFT, which in a few left the potential's cell as it was.", "In our tests the cohesive energies of 22 transition metals missed by 0.4 eV per atom on average, and a compound carries its elements' errors in proportion.", "The states at the Fermi level are averaged over about 0.1 eV.", "A label such as Y1 counts that element's sites, in the structure's order.", "The formation energy is relative to hcp Y (ferromagnetic in r²SCAN, unlike the real metal; the moments lower that metal by about 40 meV per Y atom), fcc Rh and fcc Cu.", "Our list of phases has no other structure of this formula, so none was compared."], "structure": {"cell": {"a": 9.956, "b": 3.987, "c": 10.791, "beta": 113.55}, "sites": [["Y", "4i", 0.0166, 0, 0.3419], ["Y", "4i", 0.1966, 0, 0.1221], ["Rh", "4i", 0.2861, 0, 0.6765], ["Cu", "4i", 0.3599, 0, 0.4488], ["Cu", "4i", 0.48, 0, 0.1068]], "relaxed_in": "r²SCAN", "before_relaxation": {"source": "a calculated one from the Alexandria database", "space_group": "C2/m", "cell": {"a": 10.032, "b": 4.014, "c": 10.839, "beta": 113.24}, "sites": [["Y", "4i", 0.0135, 0, 0.3402], ["Y", "4i", 0.1952, 0, 0.1212], ["Rh", "4i", 0.288, 0, 0.6787], ["Cu", "4i", 0.359, 0, 0.4507], ["Cu", "4i", 0.4769, 0, 0.1059]]}}, "values": {"formation_energy_eV_per_atom": -0.436, "energy_above_hull_meV_per_atom": 60, "cohesive_energy_eV_per_atom": 4.73, "band_gap_eV": 0.0, "states_at_fermi_level_per_eV_per_atom": 0.5, "unenhanced_sommerfeld_coefficient_mJ_per_K2_per_mol_of_atoms": 1.18, "density_g_per_cm3": 6.9, "volume_Å3_per_atom": 19.63, "magnetic_order": "none", "dimensions_of_bonding": 3, "is_polar": false, "nearest_neighbours_Å": {"Cu–Cu": 2.49, "Rh–Cu": 2.52, "Y–Rh": 2.86, "Y–Cu": 2.89}, "neighbours": {"Y1": "3 Rh (2 at 2.86 and 1 at 2.94 Å), 7 Cu at 2.89 to 3.14 Å and 4 Y (1 at 3.50, 1 at 3.56 and 2 at 3.70 Å) [1 more Rh at 3.53 Å]", "Y2": "6 Cu (3 at 2.89, 2 at 3.11 and 1 at 3.24 Å), 2 Rh at 2.90 Å and 6 Y at 3.50 to 3.78 Å", "Rh": "4 Cu (2 at 2.52, 1 at 2.56 and 1 at 2.83 Å) and 5 Y (2 at 2.86, 2 at 2.90 and 1 at 2.94 Å)", "Cu1": "3 Rh (2 at 2.52 and 1 at 2.83 Å), 1 Cu at 2.56 Å and 6 Y at 2.89 to 3.24 Å", "Cu2": "1 Cu at 2.49 Å, 1 Rh at 2.56 Å (Cu–Cu–Rh 115°) and 7 Y (3 at 2.89, 2 at 3.11 and 2 at 3.13 Å)"}, "shortest_distances_of_other_pairs_Å": {"Rh–Rh": 3.99}, "lowest_mixture_of_other_formulas": [{"formula": "YCu2", "space_group": "Imma", "share_of_atoms": 0.6, "formation_energy_eV_per_atom": -0.244, "structure_is_from": "the Materials Project"}, {"formula": "YRh", "space_group": "Pm-3m", "share_of_atoms": 0.4, "formation_energy_eV_per_atom": -0.874, "structure_is_from": "the Materials Project"}], "energy_above_that_mixture_meV_per_atom": 60}, "notes_on_the_results": {"notes": ["No lower state came from starting with parallel or opposed spins."]}, "run_times": {"relaxation_and_ground_state": ["The learned potential PET-MAD, first guess at the structure, which DFT may not use (10 atoms): 13 s on 4 vCPUs (AMD EPYC).", "r²SCAN single point, 3 runs (10 atoms): from 12 s (180 k-points, light settings) to 15 s (200 k-points, light settings) on 4 vCPUs (AMD EPYC), summing to 40 s.", "r²SCAN single point, 9 runs: from 8 s (10 atoms, 180 k-points, spin-polarised, light settings) to 33 s (20 atoms, 100 k-points, spin-polarised, light settings) on 16 vCPUs, summing to 2.4 min.", "r²SCAN relaxation (10 atoms, 240 k-points, 7 steps): 18 s on 16 vCPUs (AMD EPYC).", "r²SCAN single point with band energies (10 atoms, 240 k-points, bands at 315 k-points): 15 s on 16 vCPUs (AMD EPYC).", "Together these used 51 vCPU-minutes."]}}